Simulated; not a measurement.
{"formula": "Cs2KGdBr6", "space_group": "Fm-3m", "property": "electric field gradients and quadrupole couplings", "method": {"name": "r²SCAN+rVV10", "program": "our DFT code", "known_error": "In our tests on 74 crystals, none a known magnet or with a U, 83 quadrupole couplings lay typically 10% from the measured ones, but small ones can be far off, and in four salts with nearly degenerate d orbitals Fe's Mössbauer splittings were mostly 1.6 to 3 times too large."}, "notes": ["The gradients are for atoms at rest. Vzz is the tensor's principal value of largest size. A coupling is the size of eQVzz/h, for the isotope's tabulated quadrupole moment Q (Stone, IAEA, INDC(NDS)-0833, 2021).", "Spin–orbit coupling is left out, which can move the gradients at and beside Gd. In our tests it moved some heavy elements' by next to nothing, and Bi's in Bi₂Se₃ by over half.", "The gradients are those of the magnetic state, whose order, uneven filling of the orbitals or slight distortion can give a site a gradient or an asymmetry that the structure's symmetry forbids. Where it makes a site's atoms differ, the largest is given. An NQR line leaves out the hyperfine field of that order, which would split it.", "The remaining notes are on the crystal's structure and ground state.", "The gap of a halide in r²SCAN+rVV10 is typically 25 to 35% too narrow, by our tests.", "r²SCAN+rVV10 can choose the wrong magnetic order, or give one to a crystal that really has none."], "caution": "The crystal's structure or ground state is in some doubt; see the notes after the results.", "structure": {"cell": {"a": 11.69}, "sites": [["Cs", "8c", 0.25, 0.25, 0.25], ["K", "4a", 0, 0, 0], ["Gd", "4b", 0.5, 0.5, 0.5], ["Br", "24e", 0.2612, 0, 0]], "relaxed_in": "r²SCAN+rVV10", "starting_structure": "a guess, made by putting other elements into another crystal's structure, and relaxing or resizing it with learned potentials"}, "values": {"sites": {"Cs": {"Vzz_1e21_V_per_m2": 0.0}, "K": {"Vzz_1e21_V_per_m2": 0.0}, "Gd": {"Vzz_1e21_V_per_m2": 0.0}, "Br": {"Vzz_1e21_V_per_m2": 4.66, "asymmetry": 0.0, "Vzz_axis": "along ⟨100⟩ (along its bonds to Gd and K)", "isotope": "79Br", "quadrupole_coupling_size_MHz": 34.8, "highest_NQR_line_MHz": 17.4}}}, "ground_state": {"method": "r²SCAN+rVV10", "program": "our DFT code", "energy_above_hull_meV_per_atom": 26, "magnetic_order": "ferromagnetic", "kind_of_order_is_decided_in_this_method": false}, "repeats": [{"of": "a calculation of field gradients", "report": ["Electric field gradients at Br, by VASP in r²SCAN+rVV10, for the crystal at rest. Vzz is the tensor's principal value of largest size, in 10²¹ V/m², and η its asymmetry. C_Q is the size of eQVzz/h, for ⁷⁹Br, which has spin 3/2 and Q = +308.7 mb. Every atom is held where it was in our DFT code's calculation of the field gradients.", "Br: Vzz = +4.54 along ⟨100⟩ (along its bonds to Gd and K) and η = 0, so ⁷⁹Br has C_Q = 33.9 MHz and its NQR line at 16.9 MHz.", "Among this site's atoms, Vzz lies along 3 different directions.", "Vzz at other sites: Cs 0 by symmetry, K 0 by symmetry, Gd 0 by symmetry.", "Spin–orbit coupling is left out, which can move the gradients at and beside Gd.", "In our tests in r²SCAN, gradients of over 10²¹ V/m² differed between the two codes by 2.5% in the median, and by 14% or more at one site in ten.", "The number of sites follows from the structure, which the repeat holds, so it isn't checked."]}], "notes_on_the_results": {"notes": ["Among the atoms of Br, Vzz lies along 3 different directions.", "By Löwdin's projections, Br's p orbital along the axis of Vzz holds 1.79 electrons, and the two across it 1.86 each on average. These counts move charge from anions to cations, so they compare only between sites with like neighbours, and to about 0.03 electron. In our tests an imbalance of under 0.2 electron followed the gradient poorly.", "The remaining notes are on the crystal's structure and ground state.", "The magnetic order is undecided, since the lowest states are too close to rank with confidence. The spins lie 8.3 Å or more apart and hardly couple, so they would be paramagnetic at all but the lowest temperatures."]}, "run_times": {"this_property": ["Our DFT code, r²SCAN+rVV10 single point with electric field gradients (10 atoms, 128 k-points, spin-polarised): 75 s on 4 vCPUs (Intel Xeon).", "Our DFT code, r²SCAN+rVV10 single point (10 atoms, 128 k-points, spin-polarised): 73 s on 4 vCPUs (Intel Xeon).", "Together these used 9.9 vCPU-minutes."]}}